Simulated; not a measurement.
{"formula": "Gd4B3C4", "space_group": "P2/m", "property": "relaxed structure and formation energy", "method": {"name": "r²SCAN", "program": "dft", "known_error": "On alloys and other crystals with few anions or none in our tests, it missed measured formation enthalpies by 0.05 eV per atom and volumes by 1.5% on average. Its competing phases and elements may have used any of our builds. Put on one zero, their energies agreed within 0.13 meV per atom in nine of ten, but about one magnetic run in fifty ended in another state."}, "notes": ["The hull is built from a list of measured and predicted phases of these elements, in the same method. Most of those were relaxed by a learned potential and then loosely by DFT, which in a few left the potential's cell as it was.", "The states at the Fermi level are averaged over about 0.1 eV.", "A label such as Gd1 counts that element's sites, in the structure's order.", "r²SCAN can choose the wrong magnetic order in a metal."], "caution": "Some of these results are doubtful; see the notes after them.", "values": {"formation_energy_eV_per_atom": -0.525, "energy_above_hull_meV_per_atom": 5, "cohesive_energy_eV_per_atom": 6.44, "band_gap_eV": 0.0, "states_at_fermi_level_per_eV_per_atom": 0.16, "unenhanced_sommerfeld_coefficient_mJ_per_K2_per_mol_of_atoms": 0.39, "density_g_per_cm3": 7.43, "volume_Å3_per_atom": 14.42, "magnetic_order": "antiferromagnetic", "kind_of_order_is_decided_in_this_method": false, "net_moment_μB_per_formula_unit": 0.0, "dimensions_of_bonding": 3, "is_polar": false, "nearest_neighbours_Å": {"B–C": 1.46, "Gd–C": 2.29}, "neighbours": {"Gd1": "5 C (2 at 2.59, 2 at 2.60 and 1 at 2.68 Å), 6 B (2 at 2.77, 2 at 2.96 and 2 at 3.07 Å) and 8 Gd at 3.60 to 3.66 Å", "Gd2": "5 C (1 at 2.29, 2 at 2.57 and 2 at 2.61 Å), 2 B at 2.85 Å and 9 Gd at 3.28 to 3.66 Å [2 more B at 3.26 Å]", "B1": "2 C at 1.47 Å (180° apart) and 4 Gd at 2.85 Å", "B2": "1 C at 1.46 Å, 1 B at 1.65 Å (C–B–B 141°) and 6 Gd (2 at 2.77, 2 at 2.96 and 2 at 3.07 Å)", "C1": "1 B at 1.47 Å and 5 Gd (2 at 2.57, 2 at 2.61 and 1 at 2.68 Å)", "C2": "1 B at 1.46 Å and 5 Gd (1 at 2.29, 2 at 2.59 and 2 at 2.60 Å)"}, "lowest_mixture_of_other_formulas": [{"formula": "Gd2BC2", "space_group": "I4/mmm", "share_of_atoms": 0.818, "formation_energy_eV_per_atom": -0.519, "structure_is_from": "Alexandria"}, {"formula": "GdB4", "space_group": "P4/mbm", "share_of_atoms": 0.091, "formation_energy_eV_per_atom": -0.646, "structure_is_from": "the Materials Project"}, {"formula": "GdB2C2", "space_group": "P4/mbm", "share_of_atoms": 0.091, "formation_energy_eV_per_atom": -0.514, "structure_is_from": "the Materials Project"}], "energy_above_that_mixture_meV_per_atom": 5}, "measured": ["The calculation began from the structure of COD 4321692 (Jardin et al., Inorganic Chemistry, 2000, doi:10.1021/ic000585y).", "Measured on Gd4B3C4 (P-1): volume 14.27 Å³/atom (293 K, diffraction)."], "structure": {"cell": {"a": 3.651, "b": 3.66, "c": 11.967, "beta": 97.18}, "sites": [["Gd", "2m", 0.2384, 0, 0.3466], ["Gd", "2n", 0.3522, 0.5, 0.8648], ["B", "1a", 0, 0, 0], ["B", "2n", 0.1788, 0.5, 0.5492], ["C", "2m", 0.1349, 0, 0.1208], ["C", "2n", 0.2676, 0.5, 0.6718]], "relaxed_in": "r²SCAN", "before_relaxation": {"source": "a measured one from the Crystallography Open Database", "space_group": "P-1", "cell": {"a": 3.637, "b": 3.674, "c": 11.85, "alpha": 93.34, "beta": 96.77, "gamma": 90.24}, "sites": [["Gd", "2i", 0.198, 0.9717, 0.3498], ["Gd", "2i", 0.3876, 0.5646, 0.8627], ["B", "1a", 0, 0, 0], ["B", "2i", 0.26, 0.523, 0.545], ["C", "2i", 0.123, 0.927, 0.1202], ["C", "2i", 0.303, 0.536, 0.6683]]}}, "notes_on_the_results": {"notes": ["DFT reaches this structure both by itself and after a learned potential has taken the relaxation's first steps. No distortion of lower symmetry was looked for, except any that an order of spins or orbitals brings, so the crystal may be unstable against one.", "The crystal's relaxation began in space group P-1 with 11 atoms in the primitive cell, and ended within 0.03 Å of the higher symmetry of space group P2/m.", "Through its 5 C, each Gd shares edges with 8 Gd, and corners with 4 Gd (Gd–C–Gd 170 to 172°). That count leaves out B.", "The formation energy is relative to ferromagnetic hcp Gd, α-rhombohedral B and graphite.", "Another structure of this formula, a measured one (COD 4321692) in space group P-1, lies 2 meV per atom above the crystal, which counts as a tie, and has nearly the same volume.", "The magnetic order is undecided, since the lowest states are too close to rank with confidence.", "Its electrons could fill whole bands, but these overlap the next by at least 1.61 eV."]}, "run_times": {"relaxation_and_ground_state": ["r²SCAN single point, 2 runs (11 atoms, spin-polarised): 14 s (60 k-points) and 15 s (64 k-points) on 4 vCPUs (AMD EPYC).", "r²SCAN single point, 29 runs (spin-polarised, light settings): from 10 s to 32 s (both of those: 11 atoms, 224 k-points) on 16 vCPUs, summing to 8.6 min.", "r²SCAN relaxation, 7 runs (spin-polarised): from 18 s (11 atoms, 96 k-points, 7 steps) to 57 s (11 atoms, 270 k-points, 6 steps) on 16 vCPUs, summing to 5.2 min.", "r²SCAN single point with band energies (22 atoms, 280 k-points, bands at 334 k-points, spin-polarised): 87 s on 16 vCPUs (AMD EPYC).", "Together these used 4.1 vCPU-hours."]}}